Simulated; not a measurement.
{"formula": "La2Pd3GeSi4", "space_group": "P-4m2", "property": "electric field gradients and quadrupole couplings", "method": {"name": "r²SCAN", "program": "our DFT code", "known_error": "In our tests on 74 crystals, 83 quadrupole couplings of various elements lay typically 10% from the measured ones, and within 25% four times in five, though small ones can be far off."}, "notes": ["The gradients are for atoms at rest. Vzz is the tensor's principal value of largest size. A coupling is the size of eQVzz/h, for the isotope's tabulated quadrupole moment Q (Stone, IAEA, INDC(NDS)-0833, 2021). A site's number counts its element's sites in the structure's order."], "caution": "Some of these results are doubtful; see the notes after them.", "values": {"sites": {"La": {"Vzz_1e21_V_per_m2": -5.04, "asymmetry": 0.72, "Vzz_axis": "at right angles to c", "isotope": "139La", "quadrupole_coupling_size_MHz": 25.1, "highest_NQR_line_MHz": 5.09}, "Pd1": {"Vzz_1e21_V_per_m2": -7.36, "asymmetry": 0.0, "isotope": "105Pd", "quadrupole_coupling_size_MHz": 117, "highest_NQR_line_MHz": 35.2}, "Pd2": {"Vzz_1e21_V_per_m2": 1.33, "asymmetry": 0.87, "isotope": "105Pd", "quadrupole_coupling_size_MHz": 21.3, "highest_NQR_line_MHz": 5.74}, "Ge": {"Vzz_1e21_V_per_m2": -11.6, "asymmetry": 0.0, "isotope": "73Ge", "quadrupole_coupling_size_MHz": 54.8, "highest_NQR_line_MHz": 9.14}, "Si1": {"Vzz_1e21_V_per_m2": -3.75, "asymmetry": 0.0}, "Si2": {"Vzz_1e21_V_per_m2": -4.34, "asymmetry": 0.0}, "Si3": {"Vzz_1e21_V_per_m2": 4.11, "asymmetry": 0.31}}}, "structure": {"cell": {"a": 4.323, "c": 9.927}, "sites": [["La", "2g", 0, 0.5, 0.2544], ["Pd", "1a", 0, 0, 0], ["Pd", "2g", 0, 0.5, 0.6186], ["Ge", "1b", 0.5, 0.5, 0], ["Si", "1c", 0.5, 0.5, 0.5], ["Si", "1d", 0, 0, 0.5], ["Si", "2g", 0, 0.5, 0.8642]], "relaxed_in": "r²SCAN", "starting_structure": "a calculated one from the Alexandria database"}, "ground_state": {"method": "r²SCAN", "program": "our DFT code", "energy_above_hull_meV_per_atom": 52, "magnetic_order": "none"}, "notes_on_the_results": {"notes": ["The gradient at Pd1 and Pd2 is what is left of large parts that cancel. In our repeats of gradients over 0.3 × 10²¹ V/m² that passed our other checks, our DFT code's and VASP's sizes differed by over a quarter at 3 of 36 sites of Pd and 12 of 55 of Pt.", "At Pd1, Pd2, Ge, Si1, Si2 and Si3, a coarser mesh of k-points may change the gradient by up to a quarter, or by 0.04 × 10²¹ V/m² where it is small.", "Where the asymmetry is near 1, Vzz's sign and axis say little."]}, "run_times": {"this_property": ["Our DFT code, r²SCAN single point with electric field gradients (10 atoms, 2,250 k-points): 27 s on 16 vCPUs (AMD EPYC).", "Our DFT code, r²SCAN single point with electric field gradients (10 atoms, 1,024 k-points): 51 s on 4 vCPUs (AMD EPYC).", "Together these used 11 vCPU-minutes."]}}